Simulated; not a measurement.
{"material": "amorphous Mg₀.₆Ga₀.₄O₁.₂ on GaN", "family": "amorphous insulators on GaN and silicon carbide", "design": {"channel": "GaN", "host": "Mg", "guest": "Ga", "share": 0.4, "nitrogen": 0}, "what": "one cell of amorphous Mg₀.₆Ga₀.₄O₁.₂", "formula": "Ga24Mg36O72", "method": "Quenched from the melt with the learned potential PET-MAD, which also gave the vibrations, and relaxed with its cell in r²SCAN (our DFT code). The gap with vibrations is from one snapshot, so its difference from the gap at rest is noisy. A gap is at Γ. It passes over one filled level for every 20 anions, and up to as many empty ones that are spread over fewer than ten atoms. The optical permittivity is from r²SCAN in VASP.", "check_against_measurements": {"summary": "Barriers for holes were compared with 18 photoemission values from three groups, mostly of simple oxides on GaN. A change of insulator within one group's values was 0.63 eV off, against 1.03 eV for predicting no change, but among the metal oxides alone it was hardly better than predicting no change. Barriers for electrons failed the same check (1.6 eV off, no better than no change), and oxynitrides, the interface's own dipole and the other properties are unchecked.", "properties": {"barrier for holes": {"bar": "missed, with an error in a change of 0.63 eV, where 0.5 was allowed and predicting no change gives 1.03", "least_change_taken_as_resolved": "0.65 eV"}}, "failed": {"barrier for electrons": "an error in a change of 1.63 eV, against a bar of 0.50 and 1.60 for predicting no change"}}, "known_limit": "Against 12 measured cases on GaN and SiC, ten of this method's conduction edges were within about 0.8 eV, as often high as low. MgO's was about 3 eV too low, and that of an oxide of Al and Ti 1.5 eV too high. So a change in the barrier for electrons between insulators was no better than predicting none.", "caveats": ["By our own rule, a cell is partly crystallised if its cations' strongest Bragg peak is over half a perfect crystal's. Glassy ones have 0.15 to 0.4 of it, and some lie between.", "The hybrid's gaps of these glasses can miss those of real films by about 2 eV either way. Silica's is 9.9 eV against a measured 8.9 (Afanas'ev and Stesmans, 2000), and MgO's barriers on GaN are 2.3 eV for holes and 0.1 for electrons, against a measured 1.2 and 2.8 (Supardan and colleagues, 2019)."], "quench_ps": 13.8, "partly_crystallised": false, "density_g_cm3": 4.01, "optical_permittivity_zz": 3.15, "gap_ev": {"r2scan": 3.005, "hse06": 4.046, "dielectric_dependent_pbe0": 5.431, "dielectric_dependent_pbe0_with_vibrations": 5.242}, "cations": {"Ga": {"anions_around": 4.5, "median_bond_angstrom": 1.889}, "Mg": {"anions_around": 4.944, "median_bond_angstrom": 2.048}}, "largest_force_left_ev_angstrom": 0.027, "structure_from_learned_potential": {"lattice_angstrom": [[11.662, 0.0, 0.0], [0.0, 11.662, 0.0], [0.0, 0.0, 11.662]], "sites_fractional": [["O", 0.4059, 0.5173, 0.8538], ["O", 0.3372, 0.7803, 0.8111], ["O", 0.3446, 0.959, 0.6351], ["Ga", 0.1257, 0.5578, 0.2871], ["Ga", 0.053, 0.6305, 0.56], ["Mg", 0.9547, 0.0696, 0.1895], ["O", 0.2563, 0.6459, 0.3276], ["O", 0.9606, 0.0936, 0.3773], ["Ga", 0.5161, 0.8455, 0.1669], ["O", 0.6685, 0.4706, 0.9034], ["Ga", 0.3315, 0.4569, 0.205], ["Mg", 0.4303, 0.2446, 0.6306], ["O", 0.5588, 0.3061, 0.5047], ["Ga", 0.1883, 0.2438, 0.1176], ["Mg", 0.7557, 0.3528, 0.9791], ["O", 0.5371, 0.3203, 0.7577], ["Mg", 0.2931, 0.5851, 0.5066], ["Mg", 0.1982, 0.7948, 0.4162], ["O", 0.0551, 0.5414, 0.4254], ["Ga", 0.5656, 0.2301, 0.888], ["Mg", 0.6739, 0.1618, 0.1964], ["Mg", 0.7783, 0.5812, 0.6226], ["O", 0.2711, 0.1983, 0.6724], ["Mg", 0.3678, 0.4658, 0.9993], ["O", 0.9192, 0.7383, 0.981], ["O", 0.3743, 0.8448, 0.2331], ["Ga", 0.4701, 0.7695, 0.8928], ["O", 0.5731, 0.7189, 0.2638], ["O", 0.0322, 0.838, 0.7724], ["O", 0.1824, 0.7165, 0.5628], ["O", 0.0396, 0.8359, 0.3811], ["O", 0.8336, 0.6432, 0.3046], ["O", 0.8776, 0.2684, 0.898], ["O", 0.5078, 0.1698, 0.2196], ["O", 0.6302, 0.948, 0.1576], ["Mg", 0.5378, 0.6461, 0.5851], ["O", 0.7252, 0.6719, 0.0718], ["Mg", 0.8698, 0.5971, 0.1352], ["Mg", 0.6251, 0.0146, 0.9513], ["Mg", 0.6588, 0.9686, 0.3345], ["Mg", 0.3937, 0.0266, 0.7953], ["O", 0.3783, 0.6383, 0.6398], ["Ga", 0.8364, 0.3246, 0.1995], ["Mg", 0.0181, 0.8491, 0.0654], ["O", 0.4642, 0.7444, 0.05], ["O", 0.1994, 0.4094, 0.2819], ["O", 0.8308, 0.1747, 0.1373], ["O", 0.1058, 0.0441, 0.6092], ["O", 0.7766, 0.2126, 0.609], ["Ga", 0.2582, 0.0763, 0.5569], ["O", 0.3204, 0.4099, 0.529], ["Mg", 0.5413, 0.3409, 0.1838], ["Mg", 0.8955, 0.2261, 0.7306], ["O", 0.5091, 0.0987, 0.6681], ["Mg", 0.1379, 0.1371, 0.7624], ["Mg", 0.7804, 0.8348, 0.0697], ["O", 0.1001, 0.5094, 0.6607], ["O", 0.4776, 0.4901, 0.1353], ["Mg", 0.7989, 0.8223, 0.5569], ["O", 0.9164, 0.9484, 0.5537], ["O", 0.6904, 0.9725, 0.59], ["Ga", 0.9066, 0.7618, 0.8262], ["O", 0.8426, 0.4375, 0.0958], ["O", 0.2596, 0.0963, 0.1101], ["Ga", 0.5258, 0.9686, 0.573], ["O", 0.9551, 0.0794, 0.7881], ["O", 0.705, 0.1261, 0.3711], ["O", 0.1705, 0.796, 0.0329], ["Mg", 0.4119, 0.1609, 0.0855], ["Ga", 0.4723, 0.4263, 0.4536], ["O", 0.6008, 0.6952, 0.8399], ["O", 0.3649, 0.8062, 0.4614], ["Ga", 0.9902, 0.9641, 0.6922], ["Mg", 0.3609, 0.953, 0.364], ["O", 0.7879, 0.808, 0.7301], ["Mg", 0.516, 0.1677, 0.388], ["O", 0.3525, 0.1733, 0.4547], ["Mg", 0.2926, 0.6134, 0.7775], ["O", 0.0538, 0.2886, 0.7436], ["Mg", 0.2947, 0.737, 0.1225], ["O", 0.0665, 0.2132, 0.209], ["Ga", 0.0258, 0.2424, 0.3591], ["Ga", 0.5498, 0.4834, 0.8032], ["Ga", 0.696, 0.7037, 0.3656], ["O", 0.6912, 0.1392, 0.8525], ["O", 0.0176, 0.0167, 0.0366], ["O", 0.6081, 0.2764, 0.0346], ["O", 0.1468, 0.6482, 0.8518], ["Mg", 0.8091, 0.0733, 0.4969], ["O", 0.2074, 0.9815, 0.4239], ["O", 0.9022, 0.8813, 0.1829], ["O", 0.5127, 0.9938, 0.4159], ["Ga", 0.6369, 0.8305, 0.7546], ["Mg", 0.1799, 0.8229, 0.8627], ["O", 0.9043, 0.3436, 0.3443], ["Ga", 0.1627, 0.0539, 0.993], ["Mg", 0.7425, 0.3004, 0.4221], ["O", 0.6875, 0.3325, 0.2633], ["O", 0.7689, 0.851, 0.3803], ["Mg", 0.6696, 0.3612, 0.6268], ["Mg", 0.6744, 0.1052, 0.6931], ["O", 0.036, 0.6143, 0.1726], ["Mg", 0.8683, 0.0871, 0.9383], ["O", 0.7806, 0.4405, 0.5222], ["O", 0.2674, 0.5661, 0.0951], ["O", 0.1309, 0.272, 0.4692], ["O", 0.5354, 0.9132, 0.8517], ["O", 0.7749, 0.9485, 0.9558], ["O", 0.5259, 0.8182, 0.6366], ["O", 0.8814, 0.6011, 0.7896], ["O", 0.4634, 0.1155, 0.9323], ["Ga", 0.0352, 0.5473, 0.8005], ["Ga", 0.3519, 0.7974, 0.6243], ["Ga", 0.026, 0.3175, 0.9019], ["O", 0.2185, 0.0062, 0.8552], ["Mg", 0.116, 0.6121, 0.02], ["O", 0.9045, 0.6701, 0.5514], ["O", 0.4127, 0.3649, 0.3187], ["Mg", 0.7414, 0.6167, 0.9113], ["O", 0.0532, 0.4658, 0.9353], ["O", 0.6175, 0.5201, 0.6667], ["O", 0.324, 0.326, 0.0934], ["O", 0.4734, 0.5778, 0.4393], ["O", 0.1347, 0.2212, 0.9647], ["Ga", 0.2732, 0.3101, 0.4057], ["Ga", 0.0479, 0.983, 0.4564], ["O", 0.6842, 0.6894, 0.5181], ["Mg", 0.1602, 0.3457, 0.6248], ["Ga", 0.9071, 0.7953, 0.3133], ["Mg", 0.5777, 0.6183, 0.1162], ["Mg", 0.8898, 0.5118, 0.4172], ["Mg", 0.4204, 0.7051, 0.3442]]}, "structure_after_r2scan": {"lattice_angstrom": [[11.568, 0.104, -0.206], [0.104, 11.566, 0.068], [-0.206, 0.068, 11.457]], "sites_fractional": [["O", 0.3819, 0.5066, 0.8539], ["O", 0.3228, 0.7755, 0.7971], ["O", 0.3517, 0.9643, 0.6349], ["Ga", 0.1237, 0.5638, 0.2935], ["Ga", 0.0711, 0.6502, 0.5626], ["Mg", 0.9583, 0.0576, 0.1879], ["O", 0.2521, 0.6448, 0.3495], ["O", 0.9622, 0.0854, 0.3796], ["Ga", 0.5054, 0.8397, 0.1596], ["O", 0.6491, 0.5026, 0.9322], ["Ga", 0.3296, 0.4574, 0.1907], ["Mg", 0.434, 0.2523, 0.6302], ["O", 0.5724, 0.3038, 0.5013], ["Ga", 0.1842, 0.2186, 0.1055], ["Mg", 0.7537, 0.3779, 0.978], ["O", 0.5439, 0.3286, 0.7626], ["Mg", 0.3014, 0.5629, 0.5057], ["Mg", 0.2029, 0.8005, 0.4162], ["O", 0.0446, 0.5589, 0.4334], ["Ga", 0.5718, 0.2338, 0.8921], ["Mg", 0.6773, 0.166, 0.1942], ["Mg", 0.7877, 0.5775, 0.6404], ["O", 0.2755, 0.1983, 0.6849], ["Mg", 0.2762, 0.4485, 0.9666], ["O", 0.92, 0.6955, 0.9645], ["O", 0.3618, 0.8446, 0.2242], ["Ga", 0.4558, 0.7785, 0.8828], ["O", 0.5728, 0.7584, 0.2881], ["O", 0.0028, 0.8614, 0.8116], ["O", 0.1821, 0.7581, 0.584], ["O", 0.0368, 0.8252, 0.3972], ["O", 0.8327, 0.6411, 0.3092], ["O", 0.8708, 0.2923, 0.8906], ["O", 0.5118, 0.171, 0.2152], ["O", 0.6165, 0.9489, 0.1406], ["Mg", 0.5442, 0.645, 0.5846], ["O", 0.7115, 0.6881, 0.0755], ["Mg", 0.8632, 0.6072, 0.1305], ["Mg", 0.6296, 0.0103, 0.9539], ["Mg", 0.6498, 0.9579, 0.3291], ["Mg", 0.3935, 0.0395, 0.7934], ["O", 0.382, 0.6323, 0.6321], ["Ga", 0.8405, 0.3229, 0.1997], ["Mg", 0.9535, 0.8693, 0.9932], ["O", 0.4511, 0.7438, 0.0409], ["O", 0.2041, 0.4195, 0.2873], ["O", 0.8353, 0.173, 0.1343], ["O", 0.108, 0.042, 0.6177], ["O", 0.7814, 0.2039, 0.6018], ["Ga", 0.2562, 0.0798, 0.5588], ["O", 0.3401, 0.394, 0.5302], ["Mg", 0.5434, 0.3477, 0.1807], ["Mg", 0.9014, 0.2519, 0.7182], ["O", 0.518, 0.1056, 0.6657], ["Mg", 0.1463, 0.144, 0.7922], ["Mg", 0.7516, 0.8489, 0.0946], ["O", 0.1576, 0.5187, 0.6467], ["O", 0.4764, 0.5031, 0.1532], ["Mg", 0.8055, 0.8185, 0.5742], ["O", 0.9138, 0.9498, 0.5685], ["O", 0.6909, 0.945, 0.6365], ["Ga", 0.9413, 0.7086, 0.7945], ["O", 0.8576, 0.4406, 0.0984], ["O", 0.266, 0.0771, 0.1113], ["Ga", 0.5171, 0.9673, 0.5797], ["O", 0.963, 0.109, 0.7914], ["O", 0.7042, 0.1172, 0.3674], ["O", 0.1646, 0.8232, 0.0172], ["Mg", 0.4101, 0.1574, 0.083], ["Ga", 0.4843, 0.4228, 0.4407], ["O", 0.5733, 0.6873, 0.8372], ["O", 0.3666, 0.8143, 0.4567], ["Ga", 0.9876, 0.9811, 0.7081], ["Mg", 0.3583, 0.9601, 0.3589], ["O", 0.7751, 0.7437, 0.758], ["Mg", 0.5204, 0.1657, 0.3871], ["O", 0.3548, 0.1662, 0.4533], ["Mg", 0.2773, 0.6112, 0.7568], ["O", 0.0534, 0.3311, 0.7405], ["Mg", 0.2864, 0.7382, 0.1061], ["O", 0.0729, 0.2032, 0.2102], ["Ga", 0.0331, 0.2298, 0.3606], ["Ga", 0.5364, 0.501, 0.8101], ["Ga", 0.701, 0.7089, 0.3718], ["O", 0.6982, 0.1372, 0.861], ["O", 0.0189, 0.0232, 0.0325], ["O", 0.6205, 0.286, 0.0366], ["O", 0.1137, 0.6554, 0.826], ["Mg", 0.8199, 0.0699, 0.4854], ["O", 0.2022, 0.9862, 0.422], ["O", 0.9005, 0.8768, 0.1745], ["O", 0.5155, 0.994, 0.4201], ["Ga", 0.6371, 0.8279, 0.7493], ["Mg", 0.1713, 0.8275, 0.8401], ["O", 0.9113, 0.3353, 0.3491], ["Ga", 0.1732, 0.9888, 0.0124], ["Mg", 0.7443, 0.295, 0.4311], ["O", 0.6939, 0.3344, 0.2659], ["O", 0.7793, 0.8556, 0.3865], ["Mg", 0.6684, 0.3653, 0.634], ["Mg", 0.6842, 0.1015, 0.6982], ["O", 0.03, 0.6262, 0.1797], ["Mg", 0.8639, 0.1074, 0.9421], ["O", 0.7919, 0.4372, 0.5337], ["O", 0.2498, 0.5719, 0.0884], ["O", 0.1408, 0.2673, 0.4709], ["O", 0.5359, 0.9138, 0.8504], ["O", 0.7908, 0.9456, 0.9649], ["O", 0.5202, 0.8115, 0.6326], ["O", 0.9004, 0.5409, 0.7785], ["O", 0.4681, 0.121, 0.9315], ["Ga", 0.0553, 0.5027, 0.7736], ["Ga", 0.3479, 0.7956, 0.6198], ["Ga", 0.0207, 0.3259, 0.9136], ["O", 0.2257, 0.0009, 0.86], ["Mg", 0.0827, 0.6224, 0.0126], ["O", 0.9337, 0.6951, 0.6175], ["O", 0.415, 0.3546, 0.3127], ["Mg", 0.742, 0.6496, 0.906], ["O", 0.1013, 0.4598, 0.9331], ["O", 0.6229, 0.5213, 0.6782], ["O", 0.3101, 0.3211, 0.0875], ["O", 0.4845, 0.575, 0.4344], ["O", 0.1336, 0.2213, 0.9511], ["Ga", 0.2799, 0.3061, 0.3981], ["Ga", 0.0483, 0.9731, 0.47], ["O", 0.7005, 0.6854, 0.5264], ["Mg", 0.1821, 0.3423, 0.6228], ["Ga", 0.9124, 0.7905, 0.3072], ["Mg", 0.5678, 0.5985, 0.055], ["Mg", 0.89, 0.4972, 0.413], ["Mg", 0.4192, 0.7067, 0.3438]]}, "run_times": ["r²SCAN and HSE06 on the channel's crystal in our DFT code (4 atoms): 11 s on 16 vCPUs (Intel Xeon).", "melt, quench and vibrations of the glass with PET-MAD, 6 runs (132 atoms): 2,598 to 3,046 s each on 4 vCPUs (AMD EPYC).", "r²SCAN relaxation of the glass in our DFT code, 6 runs (132 atoms): 172 to 951 s each on 16 vCPUs (AMD EPYC, Intel Xeon).", "levels of the glass in our DFT code, once with HSE06 and twice with dielectric-dependent PBE0, 6 runs (132 atoms): 370 to 1,791 s each on 16 vCPUs (AMD EPYC, Intel Xeon).", "melt and quench of the insulator on the channel with PET-MAD, 10 runs (309 atoms): 915 to 1,760 s each on 16 vCPUs (AMD EPYC, Intel Xeon).", "r²SCAN relaxation of the stack in our DFT code, 10 runs (399 atoms): 280 to 619 s each on 16 vCPUs (AMD EPYC, Intel Xeon)."]}